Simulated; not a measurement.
{"formula": "Sn5S6", "space_group": "C2/m", "property": "surface energy and work function", "of": {"face": "(1 1 0)", "termination": "S, with Sn at 0.42 Å and S at 1.02 Å beneath it as cut"}, "method": {"name": "r²SCAN+rVV10 on a slab", "program": "dft", "known_error": "In our r²SCAN tests, work functions were 0.2 eV too low on average and up to 0.7 (37 faces of 16 crystals), and five elements' mean surface energies within 21% of measurement; compounds' are untested."}, "notes": ["The surface stress is rough: in our test on one face of a metal, it went from 0.8 to 1.9 N/m with the mesh and the thickness.", "The cut breaks 12.9 Sn–S (2.82 to 2.91 Å) bonds per nm², for the two new faces together.", "The slab is bare and stoichiometric. A learned potential (PET-OMat) chose its cut and starting positions, from which r²SCAN+rVV10 relaxed it, with its middle held. A reconstruction may have been missed, and no other thickness was tried.", "The values leave out spin–orbit coupling."], "caution": "Some of these results are doubtful; see the notes after them.", "values": {"surface_energy_J_per_m2": 0.25, "work_function_eV": 4.6, "tensile_surface_stress_averaged_over_directions_N_per_m": -0.3, "outer_atoms_move_out_from_slab_middle_A": {"S": -0.31}}, "structure": {"cell": {"a": 6.912, "b": 11.819, "c": 6.898, "beta": 108.46}, "sites": [["Sn", "2a", 0, 0, 0], ["Sn", "4g", 0, 0.3348, 0], ["Sn", "4h", 0, 0.164, 0.5], ["S", "4i", 0.2309, 0, 0.7343], ["S", "8j", 0.2372, 0.1715, 0.2404]], "relaxed_in": "r²SCAN+rVV10", "starting_structure": "a calculated one from the Alexandria database", "slab": {"atoms": 22, "thickness_A": 11.5, "surface_cell": {"a": 6.85, "b": 6.9, "gamma": 99.2}}}, "ground_state": {"method": "r²SCAN+rVV10", "program": "dft", "energy_above_hull_meV_per_atom": 91, "magnetic_order": "none"}, "notes_on_the_results": {"notes": ["The atoms of so soft a crystal can stay where the learned potential left them, with forces under the limit, so the outer atoms' moves are unsure.", "The remaining notes are on the crystal's structure and ground state.", "Started from a learned potential's guess instead, DFT relaxes the crystal into another form, with space group C2/m and 25.90 Å³ per atom, which is 16 meV per atom lower, and which the energy above the hull doesn't count."]}, "run_times": {"this_property": ["The learned potential PET-OMat, first guess at the structure, which DFT may not use (11 atoms): 10 s on 4 vCPUs (AMD EPYC).", "The learned potential PET-OMat, screening and relaxations of candidate slabs, 3 runs (at most 112 atoms): from 51 s (1 face) to 5.3 min (17 faces) on 16 vCPUs, summing to 7.3 min.", "r²SCAN+rVV10 relaxation in a fixed cell (22 atoms, 36 k-points, cell with vacuum, 7 steps): 25 s on 16 vCPUs (AMD EPYC).", "r²SCAN+rVV10 single point, 2 runs: 3 s (11 atoms, 768 k-points) and 4 s (22 atoms, 64 k-points, cell with vacuum) on one H100 GPU.", "r²SCAN+rVV10 relaxation in a fixed cell, 2 runs (44 atoms, 20 k-points, cell with vacuum, 10 steps): 69 s to 3.0 min each on 16 vCPUs.", "r²SCAN+rVV10 single point, 4 runs: from 23 s (11 atoms, 805 k-points) to 89 s (44 atoms, 35 k-points, cell with vacuum) on 16 vCPUs, summing to 3.2 min.", "Together these used 4.0 vCPU-hours and 7 s of an H100.", "These runs were for 3 cuts of its faces together."]}}